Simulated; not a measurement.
{"formula": "LaCuO3", "space_group": "Pm-3m", "property": "magnetic ordering temperature, exchange couplings and magnons", "method": {"name": "r²SCAN linear response, with a classical Monte Carlo", "program": "The DFT code and UppASD 6.0.2"}, "notes": ["The spins are turned slightly, with all the electrons free to relax, and the energy is mapped on E = −Σ J e·e over pairs of unit vectors, so a positive J favours parallel spins.", "The Curie–Weiss temperature is much rougher than an ordering temperature, and can have the wrong sign where couplings compete.", "A coupling's neighbours are the number of such pairs that an atom of its first site has, on average.", "With the same couplings, quantum spins S would have mean-field and Curie–Weiss temperatures (S + 1)/S times as large as these classical ones.", "The remaining notes are on the crystal's structure and ground state.", "A real form can lie above another if it is made at high pressure or temperature. DFT can also misrank two forms, as r²SCAN puts rutile above anatase, and hcp Co above bcc.", "r²SCAN can choose the wrong magnetic order, or give one to a crystal that really has none."], "caution": "Some of these results are doubtful; see the notes after them.", "values": {"neel_temperature_K": 701, "mean_field_temperature_K": 921, "curie_weiss_temperature_K": -931, "model_keeps_the_order": true, "magnon_bandwidth_meV": 528, "fastest_magnon_speed_km_per_s": 200, "mean_spins_with_what_they_induce_μB": {"Cu": 0.92}, "chief_couplings": [{"pair": "Cu–Cu", "distance_Å": 3.84, "neighbours": 6, "spins": "opposed", "J_meV": -37.4}, {"pair": "Cu–Cu", "distance_Å": 6.65, "neighbours": 8, "spins": "opposed", "J_meV": -0.7}, {"pair": "Cu–Cu", "distance_Å": 8.59, "neighbours": 24, "spins": "opposed", "J_meV": -0.39}]}, "structure": {"cell": {"a": 3.841}, "sites": [["La", "1a", 0, 0, 0], ["Cu", "1b", 0.5, 0.5, 0.5], ["O", "3c", 0, 0.5, 0.5]], "relaxed_in": "r²SCAN", "starting_structure": "a measured one from the Crystallography Open Database"}, "ground_state": {"method": "r²SCAN", "program": "dft", "energy_above_hull_meV_per_atom": 18, "magnetic_order": "antiferromagnetic"}, "notes_on_the_results": {"notes": ["The state that began with all its spins parallel has lost its moments, and lies 52 meV per spin above this order in r²SCAN, which is far less than parallel spins do in the model. So its spins don't follow the model, and none of these values can be relied on.", "In this calculation it is an insulator, with a gap of 0.20 eV. That is judged on a k-mesh, between whose points so narrow a gap may close.", "All of one atom's couplings add up to: Cu +238 meV. In such a sum each counts as positive where it favours this order. The model fades them out between 7 and 14 Å, and each sum is of the faded ones, though the chief couplings are given whole. In the model, parallel spins lie 239 meV per spin above this order, with the structure held.", "In the model this order is stable against every small turn, so no spiral, canting or other order lies lower.", "The magnons are from linear spin-wave theory without anisotropy. The highest magnons lie above this calculation's gap of about 0.20 eV, though the theory assumes that they lie far below the electrons' own excitations. So their bandwidth may be far too high.", "The response is on a k-mesh of 216 points, with a smearing of 0.05 eV. The DFT code warned that this smearing is too wide for a gap on that mesh, so the couplings may be far from those at 0 K.", "On Cu, r²SCAN's magnons are probably too high, as Sr₂CuO₂Cl₂'s are by nearly half.", "The remaining notes are on the crystal's structure and ground state.", "The crystal's relaxation began in space group P4/mmm with 5 atoms in the primitive cell, and ended within 0.03 Å of the higher symmetry of space group Pm-3m.", "The crystal lies 18 meV per atom above another structure of this formula, a measured one (COD 1551940) in space group R-3c.", "Without a U, the gap in r²SCAN of a compound with moments on an open d shell can be several times too narrow."]}, "run_times": {"this_property": ["r²SCAN single point (10 atoms, 5×5×5 k-mesh, spin-polarised, light settings): 15 s on 4 vCPUs (AMD EPYC).", "r²SCAN single point with exchange couplings (10 atoms, 6×6×6 k-mesh, spin-polarised): 5.1 min on 4 vCPUs (Intel Xeon).", "UppASD, classical Heisenberg Monte Carlo temperature scan with the model's ground state and spin waves (2 spins and 202 couplings per cell, supercells of some thousands of spins): 2.4 min on 2 vCPUs (AMD EPYC).", "Together these used 26 vCPU-minutes."]}}